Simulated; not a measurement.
{"formula": "CsCdP3O9", "space_group": "Pnma", "property": "phonon spectrum", "method": {"name": "harmonic phonons by finite displacements in r²SCAN", "program": "The DFT code for the forces and phonopy 4.13 for the interpolation, with our own scripts for the force constants and sums", "known_error": "In our tests of r²SCAN on insulators without moments, the highest optical frequency at Γ, without any longitudinal shift, was typically 1.3% from the measured one (91 crystals) and the entropy at 298 K 1.2% (62), with nine in ten within about 6 and 4%, but one soft polar mode was 30% too low."}, "notes": ["The force constants are from frozen waves at 8 distinct wavevectors, on a superlattice that is at least 15 Å across.", "The LO–TO splitting is from Born charges and ε∞ found by perturbation theory with r²SCAN.", "The sums over the modes are given whether or not the crystal survives to each temperature, and leave out anharmonicity and thermal expansion.", "An instability between the calculated wavevectors could be missed, as could a weak one to a uniform strain.", "The Debye temperature is that of a Debye spectrum with the same mean frequency, and can lie far from the usual one, which rests on the sound waves.", "The dispersion's lines are in the reciprocal axes of the conventional cell, and run from Γ up to the wave that doubles the primitive cell. A point with * is interpolated, which is least sure for the lowest branches, and can make a real mode imaginary. At ζ = 0 the longitudinal modes have their shift for that direction. Only the lowest and the highest modes are listed, and … stands for the rest.", "Wavevectors q are in the reciprocal axes of the conventional cell.", "The remaining notes are on the crystal's structure and ground state.", "The gap in r²SCAN is typically 20 to 30% too narrow, by our tests."], "structure": {"cell": {"a": 9.622, "b": 7.533, "c": 12.69}, "sites": [["Cs", "4c", 0.1141, 0.25, 0.0838], ["Cd", "4c", 0.4857, 0.25, 0.7212], ["P", "4c", 0.2042, 0.25, 0.5412], ["P", "8d", 0.2479, 0.0517, 0.3506], ["O", "4c", 0.0966, 0.25, 0.6237], ["O", "4c", 0.293, 0.25, 0.3159], ["O", "4c", 0.3553, 0.25, 0.5681], ["O", "8d", 0.121, 0.049, 0.8679], ["O", "8d", 0.1431, 0.5143, 0.2744], ["O", "8d", 0.1735, 0.0852, 0.4624]], "relaxed_in": "r²SCAN", "starting_structure": "a measured one from the Crystallography Open Database"}, "values": {"has_imaginary_modes": false, "highest_frequency_cm-1": 1354, "optical_frequencies_at_gamma_cm-1": [20, 43, 46, 49, 51, 53, 55, 56, 60, 62, 65, 67, 69, 71, 74, 75, 76, 78, 81, 85, 85, 85, 92, 94, 94, 96, 97, 97, 98, 102, 107, 112, 112, 115, 118, 121, 121, 122, 123, 124, 134, 136, 141, 142, 146, 160, 161, 162, 165, 165, 168, 171, 179, 188, 195, 197, 205, 238, 245, 246, 253, 274, 281, 287, 294, 316, 321, 323, 323, 325, 327, 330, 332, 337, 338, 340, 341, 345, 347, 348, 351, 394, 394, 396, 396, 397, 401, 403, 408, 446, 447, 453, 455, 464, 470, 471, 474, 480, 480, 482, 482, 486, 488, 507, 517, 524, 525, 528, 529, 561, 564, 564, 571, 626, 628, 630, 631, 648, 649, 649, 652, 756, 758, 758, 764, 765, 769, 769, 772, 853, 854, 854, 854, 961, 968, 970, 970, 979, 979, 983, 1013, 1093, 1094, 1097, 1101, 1104, 1104, 1105, 1138, 1164, 1170, 1176, 1184, 1238, 1240, 1257, 1257, 1257, 1263, 1264, 1270, 1298, 1300, 1324, 1354], "frequencies_at_zone_boundary_cm-1": {"q = (1/2, 0, 1/2)": [31, 31, 40, 40, 41, 41, 48, 48, 50, 50, 60, 60, 61, 61, 63, 63, 74, 74, 78, 78, 79, 79, 81, 81, 83, 83, 93, 93, 96, 96, 99, 99, 106, 106, 117, 117, 121, 121, 122, 122, 130, 130, 131, 131, 147, 147, 147, 147, 155, 155, 156, 156, 174, 174, 175, 175, 190, 190, 200, 200, 241, 241, 250, 250, 278, 278, 290, 290, 318, 318, 326, 326, 326, 326, 328, 328, 339, 339, 340, 340, 347, 347, 348, 348, 396, 396, 397, 397, 400, 400, 401, 401, 449, 449, 451, 451, 470, 470, 470, 470, 481, 481, 481, 481, 500, 500, 504, 504, 526, 526, 527, 527, 563, 563, 569, 569, 628, 628, 629, 629, 649, 649, 650, 650, 757, 757, 760, 760, 769, 769, 772, 772, 854, 854, 854, 854, 975, 975, 975, 975, 982, 982, 984, 984, 1099, 1099, 1100, 1100, 1102, 1102, 1111, 1111, 1171, 1171, 1176, 1176, 1248, 1248, 1249, 1249, 1269, 1269, 1278, 1278, 1315, 1315, 1343, 1343], "q = (0, 0, 1/2)": [31, 31, 35, 35, 41, 41, 53, 53, 55, 55, 60, 60, 63, 63, 65, 65, 71, 71, 74, 74, 75, 75, 84, 84, 91, 91, 93, 93, 94, 94, 99, 99, 110, 110, 111, 111, 112, 112, 114, 114, 124, 124, 128, 128, 142, 142, 145, 145, 163, 163, 165, 165, 173, 173, 180, 180, 188, 188, 201, 201, 242, 242, 249, 249, 278, 278, 290, 290, 319, 319, 322, 322, 330, 330, 331, 331, 338, 338, 340, 340, 345, 345, 351, 351, 394, 394, 399, 399, 399, 399, 403, 403, 450, 450, 451, 451, 466, 466, 473, 473, 481, 481, 481, 481, 498, 498, 514, 514, 524, 524, 528, 528, 563, 563, 569, 569, 628, 628, 630, 630, 649, 649, 651, 651, 757, 757, 764, 764, 769, 769, 770, 770, 853, 853, 854, 854, 970, 970, 971, 971, 981, 981, 1015, 1015, 1095, 1095, 1097, 1097, 1104, 1104, 1136, 1136, 1166, 1166, 1181, 1181, 1239, 1239, 1257, 1257, 1259, 1259, 1268, 1268, 1299, 1299, 1348, 1348], "q = (1/2, 0, 0)": [31, 31, 40, 40, 43, 43, 45, 45, 51, 51, 51, 51, 63, 63, 69, 69, 70, 70, 73, 73, 81, 81, 82, 82, 85, 85, 94, 94, 96, 96, 103, 103, 107, 107, 112, 112, 119, 119, 119, 119, 123, 123, 137, 137, 150, 150, 153, 153, 154, 154, 156, 156, 167, 167, 176, 176, 192, 192, 205, 205, 239, 239, 251, 251, 277, 277, 291, 291, 317, 317, 326, 326, 327, 327, 328, 328, 339, 339, 341, 341, 347, 347, 348, 348, 396, 396, 396, 396, 398, 398, 405, 405, 447, 447, 454, 454, 467, 467, 472, 472, 480, 480, 482, 482, 487, 487, 512, 512, 526, 526, 527, 527, 562, 562, 570, 570, 627, 627, 631, 631, 649, 649, 651, 651, 757, 757, 759, 759, 769, 769, 772, 772, 853, 853, 854, 854, 965, 965, 975, 975, 976, 976, 994, 994, 1097, 1097, 1099, 1099, 1100, 1100, 1115, 1115, 1171, 1171, 1176, 1176, 1248, 1248, 1249, 1249, 1268, 1268, 1282, 1282, 1309, 1309, 1350, 1350], "q = (0, 1/2, 1/2)": [39, 39, 48, 48, 49, 49, 51, 51, 55, 55, 57, 57, 61, 61, 63, 63, 70, 70, 73, 73, 81, 81, 85, 85, 87, 87, 91, 91, 98, 98, 107, 107, 109, 109, 114, 114, 116, 116, 118, 118, 127, 127, 132, 132, 143, 143, 144, 144, 156, 156, 162, 162, 165, 165, 166, 166, 189, 189, 193, 193, 251, 251, 251, 251, 288, 288, 294, 294, 315, 315, 321, 321, 323, 323, 331, 331, 337, 337, 339, 339, 342, 342, 348, 348, 393, 393, 396, 396, 404, 404, 407, 407, 452, 452, 453, 453, 465, 465, 471, 471, 488, 488, 488, 488, 503, 503, 510, 510, 531, 531, 533, 533, 559, 559, 566, 566, 626, 626, 627, 627, 646, 646, 648, 648, 756, 756, 761, 761, 773, 773, 776, 776, 854, 854, 854, 854, 963, 963, 973, 973, 988, 988, 1031, 1031, 1093, 1093, 1101, 1101, 1105, 1105, 1149, 1149, 1168, 1168, 1171, 1171, 1242, 1242, 1256, 1256, 1263, 1263, 1266, 1266, 1298, 1298, 1330, 1330], "q = (0, 1/2, 0)": [40, 40, 49, 49, 50, 50, 53, 53, 54, 54, 55, 55, 59, 59, 62, 62, 63, 63, 72, 72, 83, 83, 89, 89, 91, 91, 96, 96, 102, 102, 106, 106, 107, 107, 110, 110, 116, 116, 118, 118, 128, 128, 136, 136, 142, 142, 144, 144, 154, 154, 160, 160, 164, 164, 170, 170, 187, 187, 190, 190, 251, 251, 251, 251, 289, 289, 292, 292, 317, 317, 318, 318, 324, 324, 332, 332, 335, 335, 338, 338, 345, 345, 345, 345, 392, 392, 397, 397, 404, 404, 406, 406, 453, 453, 454, 454, 468, 468, 469, 469, 489, 489, 489, 489, 501, 501, 509, 509, 530, 530, 533, 533, 559, 559, 566, 566, 626, 626, 627, 627, 646, 646, 648, 648, 756, 756, 761, 761, 774, 774, 775, 775, 854, 854, 854, 854, 969, 969, 970, 970, 987, 987, 1030, 1030, 1095, 1095, 1099, 1099, 1105, 1105, 1153, 1153, 1166, 1166, 1171, 1171, 1242, 1242, 1257, 1257, 1262, 1262, 1266, 1266, 1298, 1298, 1330, 1330], "q = (1/2, 1/2, 0)": [43, 43, 43, 43, 51, 51, 51, 51, 57, 57, 57, 57, 60, 60, 60, 60, 71, 71, 71, 71, 84, 84, 84, 84, 93, 93, 93, 93, 95, 95, 95, 95, 108, 108, 108, 108, 119, 119, 119, 119, 137, 137, 137, 137, 146, 146, 146, 146, 158, 158, 158, 158, 164, 164, 164, 164, 188, 188, 188, 188, 251, 251, 251, 251, 291, 291, 291, 291, 319, 319, 319, 319, 326, 326, 326, 326, 338, 338, 338, 338, 344, 344, 344, 344, 395, 395, 395, 395, 404, 404, 404, 404, 453, 453, 453, 453, 469, 469, 469, 469, 489, 489, 489, 489, 505, 505, 505, 505, 532, 532, 532, 532, 563, 563, 563, 563, 627, 627, 627, 627, 647, 647, 647, 647, 757, 757, 757, 757, 775, 775, 775, 775, 854, 854, 854, 854, 970, 970, 970, 970, 1004, 1004, 1004, 1004, 1098, 1098, 1098, 1098, 1117, 1117, 1117, 1117, 1169, 1169, 1169, 1169, 1254, 1254, 1254, 1254, 1271, 1271, 1271, 1271, 1315, 1315, 1315, 1315], "q = (1/2, 1/2, 1/2)": [45, 45, 45, 45, 48, 48, 48, 48, 54, 54, 54, 54, 66, 66, 66, 66, 71, 71, 71, 71, 83, 83, 83, 83, 87, 87, 87, 87, 98, 98, 98, 98, 112, 112, 112, 112, 116, 116, 116, 116, 137, 137, 137, 137, 146, 146, 146, 146, 158, 158, 158, 158, 164, 164, 164, 164, 189, 189, 189, 189, 251, 251, 251, 251, 291, 291, 291, 291, 318, 318, 318, 318, 326, 326, 326, 326, 338, 338, 338, 338, 344, 344, 344, 344, 394, 394, 394, 394, 404, 404, 404, 404, 452, 452, 452, 452, 468, 468, 468, 468, 488, 488, 488, 488, 506, 506, 506, 506, 532, 532, 532, 532, 563, 563, 563, 563, 627, 627, 627, 627, 647, 647, 647, 647, 757, 757, 757, 757, 775, 775, 775, 775, 854, 854, 854, 854, 968, 968, 968, 968, 1006, 1006, 1006, 1006, 1098, 1098, 1098, 1098, 1117, 1117, 1117, 1117, 1169, 1169, 1169, 1169, 1254, 1254, 1254, 1254, 1271, 1271, 1271, 1271, 1315, 1315, 1315, 1315]}, "dispersion_cm-1": {"(ζ, 0, 0)": {"ζ = 0": [0, 0, 0, 20, 43, 46, 49, 51, 53, 55, 55, 60, 62, 66, 67, 69, 71, "…", 1286, 1298, 1324, 1347, 1354], "ζ = 1/4*": [22, 24, 25, 26, 37, 49, 49, 50, 51, 54, 56, 58, 60, 66, 66, "…", 1285, 1299, 1320, 1348, 1353], "ζ = 1/2": [31, 31, 40, 40, 43, 43, 45, 45, 51, 51, 51, 51, 63, 63, 69, 69, 70, 70, 73, 73, 81, 81, 82, 82, 85, 85, 94, 94, 96, 96, "…", 1249, 1249, 1268, 1268, 1282, 1282, 1309, 1309, 1350, 1350]}, "(0, ζ, 0)": {"ζ = 0": [0, 0, 0, 20, 43, 49, 51, 53, 55, 55, 55, 60, 62, 65, 67, 69, 71, "…", 1270, 1298, 1300, 1324, 1354], "ζ = 1/4*": [28, 28, 36, 46, 46, 48, 49, 50, 52, 53, 55, 58, 61, 64, 66, 66, "…", 1269, 1298, 1299, 1324, 1345], "ζ = 1/2": [40, 40, 49, 49, 50, 50, 53, 53, 54, 54, 55, 55, 59, 59, 63, 63, 63, 63, 72, 72, 83, 83, 89, 89, 91, 91, 96, 96, 102, 102, "…", 1257, 1257, 1262, 1262, 1266, 1266, 1298, 1298, 1330, 1330]}, "(0, 0, ζ)": {"ζ = 0": [0, 0, 0, 20, 43, 46, 49, 51, 53, 55, 55, 60, 62, 65, 67, 69, 71, "…", 1271, 1298, 1300, 1342, 1354], "ζ = 1/4*": [17, 18, 29, 33, 41, 46, 46, 50, 54, 54, 55, 61, 65, 65, 66, "…", 1270, 1298, 1299, 1344, 1353], "ζ = 1/2": [31, 31, 35, 35, 41, 41, 53, 53, 55, 55, 60, 60, 63, 63, 65, 65, 71, 71, 75, 75, 75, 75, 84, 84, 91, 91, 93, 93, 94, 94, "…", 1257, 1257, 1259, 1259, 1268, 1268, 1299, 1299, 1348, 1348]}}, "density_of_states": {"bin_width_cm-1": 100, "percent_of_modes": [18, 17, 5, 12, 10, 7, 5, 5, 2, 4, 3, 5, 5, 2]}, "mean_frequency_cm-1": 479, "mean_frequency_by_element_cm-1": {"Cs": 62, "Cd": 128, "P": 632, "O": 512}, "debye_temperature_of_the_mean_frequency_K": 918, "widest_gap_cm-1": 107, "branch_groups": [{"branches": 60, "range_cm-1": [0, 205], "kinetic_energy_percent": {"O": 48, "Cs": 20, "Cd": 19, "P": 13}}, {"branches": 4, "range_cm-1": [238, 254], "kinetic_energy_percent": {"O": 96}}, {"branches": 4, "range_cm-1": [274, 295], "kinetic_energy_percent": {"O": 91}}, {"branches": 16, "range_cm-1": [315, 351], "kinetic_energy_percent": {"O": 87, "P": 12}}, {"branches": 8, "range_cm-1": [392, 408], "kinetic_energy_percent": {"O": 82, "P": 17}}, {"branches": 4, "range_cm-1": [446, 455], "kinetic_energy_percent": {"P": 56, "O": 44}}, {"branches": 12, "range_cm-1": [464, 517], "kinetic_energy_percent": {"O": 71, "P": 28}}, {"branches": 4, "range_cm-1": [524, 533], "kinetic_energy_percent": {"O": 77, "P": 22}}, {"branches": 4, "range_cm-1": [559, 571], "kinetic_energy_percent": {"O": 83, "P": 17}}, {"branches": 4, "range_cm-1": [626, 631], "kinetic_energy_percent": {"O": 64, "P": 36}}, {"branches": 4, "range_cm-1": [646, 652], "kinetic_energy_percent": {"O": 70, "P": 30}}, {"branches": 8, "range_cm-1": [756, 776], "kinetic_energy_percent": {"P": 55, "O": 45}}, {"branches": 4, "range_cm-1": [853, 854], "kinetic_energy_percent": {"O": 89, "P": 11}}, {"branches": 8, "range_cm-1": [961, 1038], "kinetic_energy_percent": {"O": 81, "P": 19}}, {"branches": 8, "range_cm-1": [1093, 1153], "kinetic_energy_percent": {"O": 78, "P": 22}}, {"branches": 4, "range_cm-1": [1164, 1184], "kinetic_energy_percent": {"O": 69, "P": 31}}, {"branches": 8, "range_cm-1": [1238, 1286], "kinetic_energy_percent": {"O": 56, "P": 44}}, {"branches": 4, "range_cm-1": [1298, 1354], "kinetic_energy_percent": {"O": 57, "P": 43}}], "zero_point_energy_meV_per_atom": 89.0, "vibrational_free_energy_meV_per_atom": {"50 K": 88, "100 K": 86, "200 K": 74, "298 K": 56, "600 K": -32, "1000 K": -199}, "vibrational_entropy_J_per_K_mol_atoms": {"50 K": 2.9, "100 K": 7.4, "200 K": 14.9, "298 K": 20.8, "600 K": 34.2, "1000 K": 45.7}, "isochoric_heat_capacity_J_per_K_mol_atoms": {"50 K": 4.7, "100 K": 8.4, "200 K": 13.3, "298 K": 16.5, "600 K": 21.4, "1000 K": 23.5}, "isochoric_specific_heat_at_298_K_J_per_g_K": 0.48, "mean_on_site_force_constant_N_per_m": {"Cs": 36, "Cd": 141, "P": 1029, "O": 379}, "rms_displacement_along_one_axis_at_298_K_Å": {"Cs": 0.141, "Cd": 0.095, "P": 0.102, "O": 0.137}, "rms_displacement_along_one_axis_at_0_K_Å": {"Cs": 0.048, "Cd": 0.039, "P": 0.045, "O": 0.066}, "rms_displacement_by_axis_at_298_K_Å": {"Cs": {"a": 0.15, "b": 0.153, "c": 0.116}, "Cd": {"a": 0.102, "b": 0.093, "c": 0.091}, "P": {"a": 0.114, "b": 0.096, "c": 0.094}, "O": {"a": 0.147, "b": 0.137, "c": 0.125}}}, "ground_state": {"method": "r²SCAN", "program": "dft", "energy_above_hull_meV_per_atom": 0, "magnetic_order": "none"}, "notes_on_the_results": {"notes": ["The optical frequencies at Γ are without the shift of the longitudinal modes, which takes none above the highest.", "The zone's boundary is listed only where a wave doubles the cell. The softest mode there has 47% of its kinetic energy on Cs, 24% on O, 14% on P and 14% on Cd. Cs moves furthest."]}, "run_times": {"this_property": ["r²SCAN single point, 206 runs: from 13 s (56 atoms, 16 k-points) to 1.8 min (112 atoms, 8 k-points) on 16 vCPUs, summing to 3.2 h.", "r²SCAN DFPT permittivity and Born charges with their ground state (56 atoms, 12 k-points, further k-points of its own for the field's response): 94 s on 16 vCPUs (Intel Xeon).", "phonopy, phonon spectrum and thermal properties from given force constants (56 atoms): 29 s on 4 vCPUs (Intel Xeon).", "phonopy, phonon density of states from given force constants (56 atoms): 3 s on 4 vCPUs (Intel Xeon).", "phonopy, phonon dispersion from given force constants (56 atoms): 3 s on 4 vCPUs (Intel Xeon).", "Together these used 52 vCPU-hours."]}}